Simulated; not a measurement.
{"formula": "Cs3Cd(NO3)I4", "space_group": "Pnma", "property": "orbital make-up of the electronic states", "method": {"name": "r²SCAN+rVV10, with Löwdin's projections of the states", "program": "our DFT code", "known_error": "In our tests on 61 crystals, our DFT code and VASP agreed within 0.05 eV on a centre and 1 point on a share nine times in ten, but another choice of orbitals often changes a share by 10 to 60% of itself, and typically moves a centre by 0.1 eV, or by 0.3 for an early metal's d and 0.7 for a metal's p."}, "notes": ["Our DFT code projects the states on free atoms' orbitals, made orthogonal by Löwdin's method, and our own script averages over energy, so counts and shares are approximate.", "A shell's centre is the mean energy of the middle 80% of its filled states, over all its element's atoms, and its marks are the means around their 10% and 90% points. Its count includes its share of the bonds, so a formally empty shell has one too.", "What a shell has below the lowest energy that is counted, as in the 2s bands of N, O and F, is left out, so its count can be short.", "In our tests against measurement (in arXiv:1505.05245 and arXiv:2007.11150), r²SCAN put the d states of Zn and Cd 1.6 to 3.2 eV too high.", "Energies are from the valence-band top, and states are counted down to −12 eV, or −17 for Cs 5p and Cd 4d. A shell may have gaps between its marks, so its centre is a mean and needn't be a level. Weight in a distant band can pull a mark far out, and the centre too.", "The shares of the highest filled and the lowest empty state are means over any states that are degenerate with them. Those within 0.3 eV can differ, since a flatter band nearby can outweigh that state.", "The rest of the states lies in shells that aren't named, such as most elements' outer s, or in no orbital, as between the atoms. Most metals' empty p shells aren't projected on, so their neighbours' counts and shares take in part of that weight.", "The empty d shell of Cs isn't projected on, so the other atoms' shares take in part of that weight.", "These states are calculated without spin–orbit coupling, which would split Cs 5p and I 5p.", "The remaining notes are on the crystal's structure and ground state.", "The gap in r²SCAN+rVV10 is typically 20 to 30% too narrow, by our tests.", "With spin–orbit coupling a gap in r²SCAN+rVV10 is usually too narrow, so it needn't be nearer the real one than the gap without."], "caution": "The crystal's structure or ground state is in some doubt; see the notes after the results.", "values": {"filled_shells": {"Cs 5p": {"electrons_per_atom": 6.0, "centre_eV": -6.82, "lower_mark_eV": -7.1, "upper_mark_eV": -6.6}, "Cd 4d": {"electrons_per_atom": 10.0, "centre_eV": -7.51, "lower_mark_eV": -7.6, "upper_mark_eV": -7.4}, "N 2p": {"electrons_per_atom": 1.8, "centre_eV": -8.11, "lower_mark_eV": -8.3, "upper_mark_eV": -7.2}, "I 5p": {"electrons_per_atom": 5.6, "centre_eV": -0.9, "lower_mark_eV": -2.2, "upper_mark_eV": -0.2}, "O 2p": {"electrons_per_atom": 4.5, "centre_eV": -3.36, "lower_mark_eV": -8.4, "upper_mark_eV": -0.7}}, "shares_within_0.3_eV_of_the_valence_band_top_percent": {"I 5p": 97, "Cd 4d": 1, "the rest": 2}, "shares_within_0.3_eV_of_the_conduction_band_bottom_percent": {"O 2p": 51, "N 2p": 34, "I 5p": 2, "the rest": 13}, "shares_of_the_highest_filled_state_percent": {"I 5p": 97, "Cd 4d": 1, "the rest": 1}, "shares_of_the_lowest_empty_state_percent": {"O 2p": 41, "N 2p": 28, "I 5p": 5, "the rest": 26}}, "structure": {"cell": {"a": 10.009, "b": 11.747, "c": 14.175}, "sites": [["Cs", "4c", 0.0605, 0.25, 0.0569], ["Cs", "8d", 0.0949, 0.0113, 0.3185], ["Cd", "4c", 0.1744, 0.25, 0.598], ["N", "4c", 0.3135, 0.25, 0.2715], ["I", "4c", 0.1185, 0.25, 0.7902], ["I", "4c", 0.4434, 0.25, 0.0135], ["I", "8d", 0.1971, 0.5476, 0.0535], ["O", "4c", 0.1931, 0.25, 0.2463], ["O", "8d", 0.1274, 0.6573, 0.7849]], "relaxed_in": "r²SCAN+rVV10", "starting_structure": "a calculated one from the Materials Cloud three-dimensional crystals database, as copied in the data set Massive Atomic Diversity"}, "ground_state": {"method": "r²SCAN+rVV10", "program": "our DFT code", "energy_above_hull_meV_per_atom": 0, "magnetic_order": "none"}, "notes_on_the_results": {"notes": ["The highest energy at which Cs 5p holds most of the states is −6.52 eV, and the next band begins 3.15 eV above that.", "The remaining notes are on the crystal's structure and ground state.", "The ground state's band edges weren't searched for again with spin–orbit coupling, so its gap with that may be too wide."]}, "run_times": {"this_property": ["Our DFT code, r²SCAN+rVV10 single point with density of states (48 atoms, 3×3×3 k-mesh, 120-point k-mesh for the density of states): 5.5 min on 16 vCPUs (AMD EPYC)."]}}